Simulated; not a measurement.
{"formula": "Zr2TiNb", "space_group": "Fm-3m", "property": "relaxed structure and formation energy", "method": {"name": "r²SCAN", "program": "dft", "known_error": "On alloys and other crystals with few anions or none in our tests, it missed measured formation enthalpies by 0.05 eV per atom and volumes by 1.5% on average. Its competing phases and elements may have used any of our builds. Put on one zero, their energies agreed within 0.13 meV per atom in nine of ten, but about one magnetic run in fifty ended in another state."}, "notes": ["A learned potential took the relaxation's first steps, and DFT finished it. No distortion of lower symmetry was looked for, except any that an order of spins or orbitals brings, so the crystal may be unstable against one.", "The hull is built from a list of measured and predicted phases of these elements, in the same method. Most of those were relaxed by a learned potential and then loosely by DFT, which in a few left the potential's cell as it was.", "In our tests the cohesive energies of 22 transition metals missed by 0.4 eV per atom on average, and a compound carries its elements' errors in proportion.", "The states at the Fermi level are averaged over about 0.1 eV.", "The formation energy is relative to ω-Zr (lower in r²SCAN than its usual form), ω-Ti (lower in r²SCAN than its usual form) and bcc Nb.", "Our list of phases has no other structure of this formula, so none was compared.", "r²SCAN can give a metal moments that are too large, or that the real one lacks, and can choose the wrong order."], "structure": {"cell": {"a": 6.936}, "sites": [["Zr", "8c", 0.25, 0.25, 0.25], ["Ti", "4a", 0, 0, 0], ["Nb", "4b", 0.5, 0.5, 0.5]], "relaxed_in": "r²SCAN", "before_relaxation": {"source": "a calculated one from the Alexandria database", "space_group": "Fm-3m", "cell": {"a": 6.884}, "sites": [["Zr", "8c", 0.25, 0.25, 0.25], ["Ti", "4a", 0, 0, 0], ["Nb", "4b", 0.5, 0.5, 0.5]]}}, "values": {"formation_energy_eV_per_atom": 0.078, "energy_above_hull_meV_per_atom": 78, "cohesive_energy_eV_per_atom": 5.55, "band_gap_eV": 0.0, "states_at_fermi_level_per_eV_per_atom": 1.04, "unenhanced_sommerfeld_coefficient_mJ_per_K2_per_mol_of_atoms": 2.44, "density_g_per_cm3": 6.43, "volume_Å3_per_atom": 20.86, "magnetic_order": "ferrimagnetic", "kind_of_order_is_decided_in_this_method": true, "net_moment_μB_per_formula_unit": 0.75, "dimensions_of_bonding": 3, "is_polar": false, "nearest_neighbours_Å": {"Zr–Nb": 3.0, "Zr–Ti": 3.0}, "neighbours": {"Zr": "4 Ti at 3.00 Å, 4 Nb at 3.00 Å and 6 Zr at 3.47 Å", "Ti": "8 Zr at 3.00 Å and 6 Nb at 3.47 Å", "Nb": "8 Zr at 3.00 Å and 6 Ti at 3.47 Å"}, "lowest_mixture_of_other_formulas": [{"formula": "Zr", "share_of_atoms": 0.5}, {"formula": "Nb", "share_of_atoms": 0.25}, {"formula": "Ti", "share_of_atoms": 0.25}], "energy_above_that_mixture_meV_per_atom": 78}, "run_times": {"relaxation_and_ground_state": ["The learned potential PET-MAD, first guess at the structure, which DFT may not use (4 atoms): 10 s on 4 vCPUs (Intel Xeon).", "r²SCAN single point (4 atoms, 5×5×5 k-mesh, spin-polarised): 7 s on 4 vCPUs (AMD EPYC).", "r²SCAN relaxation (4 atoms, 8×8×8 k-mesh, spin-polarised, 5 steps): 26 s on 4 vCPUs (Intel Xeon).", "r²SCAN relaxation, 2 runs (spin-polarised): 9 s (4 atoms, 14×14×14 k-mesh, 4 steps) and 29 s (8 atoms, 216 k-points, 12 steps) on 16 vCPUs.", "r²SCAN single point, 9 runs: from 5 s (4 atoms, 8×8×8 k-mesh, light settings) to 62 s (16 atoms, 128 k-points, spin-polarised, light settings) on 4 vCPUs, summing to 4.4 min.", "r²SCAN single point with band energies (4 atoms, 14×14×14 k-mesh, bands at 108 k-points, spin-polarised): 39 s on 4 vCPUs (Intel Xeon).", "Together these used 33 vCPU-minutes."]}}